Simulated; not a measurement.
{"material": "amorphous SiO₂/largely crystalline HfO₂ with an oxide layer of 50% Sn and 50% Zr", "family": "dipole layers between amorphous silica and largely crystalline hafnia", "design": {"dopant": "Zr", "codopant": "Sn", "share": 50}, "added_cations_1e14_per_cm2": {"Sn": 3.63, "Zr": 3.63}, "method": "Learned potentials made this structure. NEP89 quenched the two films, and PET-MAD relaxed them, and then, with every mass set to 25 u, melted the middle of the stack at 5000 K, held it at 3200 K for 4.5 ps, cooled it to 1400 K in 9 ps and then to 100 K, and relaxed it. r²SCAN at 500 eV (PAW, Γ point, dipole correction) then relaxed it for up to 12 steps, towards 0.12 eV/Å. Atoms tagged 0 stayed where the potentials put them, and those tagged 2 moved as one body. The undoped stacks' and crystalline oxides' values were calculated beforehand in the DFT code, with the same PAW files. A threshold shift is the vacuum step of a blank, which is the same stack with a layer of HfO₂, less this stack's.", "check_against_measurements": "This method missed its check: for six elements, differences between mean shifts were 0.32 V off, where 0.25 was allowed and predicting no change gives 0.44. That supports a large change's direction, and not its size. The other quantities are unchecked. No measured shift was compared for Sn. No measured shift was compared for Zr.", "limits": "There is no silicon channel, gate metal or fixed charge, and the layer was put at the interface by hand. The potentials have no explicit long-range electrostatics. PET-MAD's energies favour large dipoles more than r²SCAN's do, so it probably exaggerates differences between layers. The slab's free faces can set its gap. The melt's height is fixed by an assumed volume for each oxide, which the added thickness mostly repeats.", "note": "This is one small glass. Its step scatters from glass to glass by 0.6 to 1.2 V, depending on the layer, so only the mean of many is a prediction. A state's shares are as the DFT code divides it among the atoms, and another division would give other shares.", "zero_of_the_shifts": "The blank only adds HfO₂ to HfO₂, which should shift nothing, yet its vacuum step lies 0.26 ± 0.05 V from that of the stack with no layer, for an unknown cause. So the zero of these shifts is unsure by about that much, and those from the blank were mostly more negative than the measured ones. This layer's mean shift is negative from the blank and positive from the stack with no layer, so the calculation doesn't show which way it moves a threshold.", "threshold_shift_of_all_cells_V": {"mean": -0.092, "standard_error": 0.066, "cells": 121, "mean_from_the_stack_with_no_layer": 0.193}, "left_out_of_the_mean_because": "the gap was under 0.2 eV", "r2SCAN": {"vacuum_step_hafnia_less_silica_eV": 0.361, "slab_gap_eV": 0.016, "highest_filled_state_shares": {"O": 0.93, "Si": 0.0, "Hf": 0.04, "Zr": 0.0, "Sn": 0.03}, "lowest_empty_state_shares": {"O": 0.55, "Si": 0.03, "Hf": 0.0, "Zr": 0.0, "Sn": 0.42}, "threshold_shift_V": -0.815, "largest_force_left_eV_per_angstrom": 0.225, "dopants": {"Sn": {"effective_coordination_number": 4.88, "oxygen_bond_angstrom": 2.043, "share_of_its_oxygens_on_Si": 0.33, "share_of_its_oxygens_on_Hf": 0.62}, "Zr": {"effective_coordination_number": 4.58, "oxygen_bond_angstrom": 2.045, "share_of_its_oxygens_on_Si": 0.43, "share_of_its_oxygens_on_Hf": 0.57}}, "Si_O_Si_bridges": 39, "oxygens_on_one_Si": 18, "O_O_bonds": 0}, "structure_from_the_learned_potentials": {"cell_angstrom": [10.5, 10.5, 30.0], "elements": "O O Si Si Si O O O Si O O Si O O Si O Si O Si Si O O O O O Si O Si O O O O Si O Si Si O O Si O O O O Si O O O O O O Si O O Si O O O O O O Si O Si O Si Si O O O Si Si O O O O O O O Hf O O Hf O Hf O Hf Hf O Hf O Hf Hf O O Hf O O O Hf O O O O O O Hf O O Hf O O Hf O O Hf O Hf O Hf O Hf Hf Hf O Hf O Hf O O O Hf O O O O O O O O O Hf O O Hf O O Zr O Sn O O O O O O Zr O O O Sn O Sn Zr Sn O O Zr O", "tags": "111000111001100110111010000111100000001000100111101011110011111010111000221111211121221112211211222122211221112111112111122122111212121122111112111111111111111111111111", "positions_angstrom": [[3.749, 1.26, 10.597], [9.361, 0.354, 11.142], [0.876, 6.354, 11.449], [5.177, 0.056, 7.175], [10.236, 8.836, 7.561], [8.065, 0.122, 8.874], [7.608, 7.011, 19.104], [3.24, 9.466, 9.667], [7.969, 2.519, 14.699], [1.141, 4.42, 7.955], [4.697, 5.555, 5.995], [0.201, 0.733, 12.035], [8.653, 1.074, 14.731], [2.021, 5.082, 5.59], [1.091, 3.98, 6.388], [2.15, 6.933, 12.243], [4.755, 9.824, 13.103], [6.965, 6.523, 7.138], [8.927, 9.829, 9.973], [4.813, 4.456, 9.76], [1.162, 6.312, 9.822], [5.476, 10.496, 8.738], [7.985, 6.668, 9.516], [4.266, 1.364, 6.776], [8.49, 2.088, 7.146], [3.159, 6.142, 6.12], [2.283, 10.496, 5.805], [5.115, 1.946, 11.14], [10.154, 2.183, 12.522], [1.33, 0.622, 10.868], [5.349, 5.27, 11.047], [9.384, 10.019, 6.765], [2.674, 8.983, 6.318], [4.204, 9.258, 6.896], [2.622, 1.268, 6.788], [8.585, 3.684, 6.802], [8.774, 4.814, 7.982], [2.877, 6.382, 7.708], [2.574, 0.47, 9.857], [6.706, 0.15, 6.569], [2.934, 7.616, 5.437], [1.292, 8.655, 7.15], [1.874, 0.454, 15.287], [8.154, 0.487, 7.296], [1.854, 2.555, 6.21], [7.92, 8.867, 10.748], [3.204, 4.632, 9.592], [10.324, 9.429, 15.744], [3.881, 2.281, 15.314], [9.471, 7.399, 7.368], [2.844, 1.433, 14.407], [7.084, 4.106, 6.211], [5.657, 7.977, 9.809], [1.025, 9.694, 14.698], [6.002, 10.32, 13.985], [7.268, 6.738, 11.944], [10.009, 3.853, 5.956], [5.543, 4.683, 8.358], [5.029, 9.668, 11.517], [10.0, 7.221, 11.805], [8.701, 7.01, 12.793], [9.025, 5.64, 13.603], [4.872, 9.428, 9.916], [2.164, 1.002, 8.348], [7.065, 7.515, 10.516], [2.068, 5.464, 8.771], [6.981, 2.671, 15.951], [6.534, 1.205, 11.319], [4.601, 8.262, 13.672], [8.352, 6.4, 8.001], [6.032, 5.204, 6.885], [10.206, 9.215, 9.142], [9.422, 3.305, 22.919], [1.916, 10.166, 22.3], [9.299, 1.472, 20.772], [0.683, 8.546, 20.336], [8.083, 3.073, 18.914], [5.227, 8.469, 16.56], [3.358, 8.566, 22.748], [5.128, 3.571, 19.69], [7.617, 4.589, 20.946], [9.706, 9.91, 20.309], [10.0, 8.649, 24.563], [5.902, 3.747, 21.553], [1.947, 1.571, 24.225], [3.128, 1.529, 22.562], [6.731, 8.793, 15.016], [5.131, 5.737, 21.664], [5.473, 6.286, 16.996], [4.176, 3.348, 22.715], [8.733, 1.386, 22.714], [8.736, 7.801, 17.606], [10.114, 6.719, 18.646], [6.857, 4.722, 23.459], [5.953, 10.373, 21.64], [5.843, 1.126, 18.016], [9.813, 6.999, 22.678], [7.259, 7.712, 24.49], [5.984, 6.586, 23.538], [5.662, 9.28, 19.789], [9.927, 10.141, 22.424], [1.551, 3.521, 22.425], [2.027, 8.617, 24.379], [6.651, 1.839, 21.859], [10.219, 4.23, 18.19], [0.673, 6.892, 24.138], [1.77, 6.781, 22.44], [3.829, 0.83, 20.735], [8.619, 5.053, 19.241], [2.706, 5.271, 20.744], [1.939, 4.996, 24.448], [6.386, 3.017, 17.864], [1.845, 8.33, 14.664], [9.303, 9.567, 18.358], [0.026, 2.429, 19.291], [2.213, 4.002, 17.176], [8.766, 5.209, 22.68], [1.424, 5.092, 14.989], [3.248, 4.357, 19.005], [4.995, 6.499, 18.884], [1.079, 6.555, 20.368], [3.07, 5.142, 22.739], [0.558, 3.354, 24.119], [7.309, 4.99, 17.398], [8.429, 8.509, 23.085], [9.942, 1.389, 24.407], [3.076, 6.978, 14.008], [10.047, 5.235, 20.796], [1.906, 3.03, 19.53], [7.426, 10.302, 23.083], [6.017, 7.322, 20.45], [9.963, 5.18, 24.46], [7.261, 7.127, 16.211], [5.443, 8.357, 22.301], [7.45, 6.892, 22.046], [3.252, 8.25, 20.812], [3.988, 6.732, 23.8], [4.354, 10.49, 22.986], [6.288, 5.295, 14.735], [3.161, 9.858, 18.176], [0.79, 5.503, 17.157], [9.684, 6.441, 16.239], [9.223, 3.604, 15.064], [0.734, 10.239, 24.013], [4.762, 4.276, 17.206], [3.868, 4.999, 13.706], [0.37, 3.896, 13.63], [0.83, 0.571, 19.697], [5.079, 9.868, 17.947], [10.217, 1.65, 17.54], [0.502, 10.173, 13.207], [2.064, 6.129, 18.574], [7.379, 3.099, 13.274], [8.229, 8.167, 13.82], [5.361, 2.958, 9.911], [5.655, 4.511, 12.922], [0.628, 4.83, 11.943], [7.604, 9.602, 16.568], [3.518, 0.342, 13.364], [3.377, 4.206, 15.573], [7.909, 9.202, 20.987], [8.154, 5.367, 15.464], [2.465, 9.963, 19.997], [8.155, 2.486, 11.23], [4.777, 2.804, 12.462], [1.894, 2.576, 13.748], [9.237, 0.356, 16.533], [3.736, 6.275, 15.903]]}, "structure_after_r2SCAN": {"cell_angstrom": [10.5, 10.5, 30.0], "elements": "O O Si Si Si O O O Si O O Si O O Si O Si O Si Si O O O O O Si O Si O O O O Si O Si Si O O Si O O O O Si O O O O O O Si O O Si O O O O O O Si O Si O Si Si O O O Si Si O O O O O O O Hf O O Hf O Hf O Hf Hf O Hf O Hf Hf O O Hf O O O Hf O O O O O O Hf O O Hf O O Hf O O Hf O Hf O Hf O Hf Hf Hf O Hf O Hf O O O Hf O O O O O O O O O Hf O O Hf O O Zr O Sn O O O O O O Zr O O O Sn O Sn Zr Sn O O Zr O", "tags": "111000111001100110111010000111100000001000100111101011110011111010111000221111211121221112211211222122211221112111112111122122111212121122111112111111111111111111111111", "positions_angstrom": [[3.711, 1.352, 10.64], [9.335, 0.265, 11.199], [0.884, 6.439, 11.372], [5.177, 0.056, 7.175], [10.236, 8.836, 7.561], [8.065, 0.122, 8.874], [8.057, 7.319, 18.929], [3.249, 9.498, 9.671], [8.261, 2.632, 14.705], [1.141, 4.42, 7.955], [4.697, 5.555, 5.995], [0.252, 0.693, 12.017], [8.92, 1.18, 14.564], [2.021, 5.082, 5.59], [1.091, 3.98, 6.388], [2.11, 7.011, 12.238], [4.731, 9.863, 13.058], [6.965, 6.523, 7.138], [8.907, 9.78, 9.952], [4.811, 4.493, 9.747], [1.186, 6.391, 9.761], [5.476, 10.496, 8.738], [7.952, 6.623, 9.519], [4.266, 1.364, 6.776], [8.49, 2.088, 7.146], [3.159, 6.142, 6.12], [2.283, 10.496, 5.805], [5.101, 2.029, 11.131], [10.17, 2.22, 12.325], [1.319, 0.574, 10.828], [5.409, 5.369, 10.966], [9.384, 10.019, 6.765], [2.674, 8.983, 6.318], [4.204, 9.258, 6.896], [2.622, 1.268, 6.788], [8.585, 3.684, 6.802], [8.774, 4.814, 7.982], [2.877, 6.382, 7.708], [2.599, 0.497, 9.851], [6.706, 0.15, 6.569], [2.934, 7.616, 5.437], [1.292, 8.655, 7.15], [1.872, 0.513, 15.288], [8.154, 0.487, 7.296], [1.854, 2.555, 6.21], [7.862, 8.837, 10.691], [3.198, 4.644, 9.618], [10.173, 9.609, 15.793], [3.918, 2.348, 15.202], [9.471, 7.399, 7.368], [2.838, 1.471, 14.38], [7.084, 4.106, 6.211], [5.604, 7.954, 9.816], [0.953, 9.765, 14.784], [6.033, 10.386, 13.844], [7.287, 6.741, 11.963], [10.009, 3.853, 5.956], [5.543, 4.683, 8.358], [5.057, 9.771, 11.468], [10.01, 7.331, 11.641], [8.773, 7.146, 12.7], [9.192, 5.819, 13.53], [4.875, 9.427, 9.895], [2.164, 1.002, 8.348], [7.01, 7.465, 10.5], [2.068, 5.464, 8.771], [7.493, 2.57, 16.105], [6.528, 1.181, 11.234], [4.491, 8.333, 13.565], [8.352, 6.4, 8.001], [6.032, 5.204, 6.885], [10.206, 9.215, 9.142], [9.865, 3.667, 22.75], [2.359, 10.528, 22.131], [9.854, 1.849, 20.611], [1.126, 8.909, 20.14], [8.545, 3.405, 18.845], [5.454, 8.586, 16.374], [3.802, 8.928, 22.579], [5.551, 3.9, 19.612], [8.024, 4.988, 20.774], [10.195, 10.292, 20.152], [10.444, 9.012, 24.394], [6.372, 4.086, 21.496], [2.39, 1.933, 24.056], [3.571, 1.892, 22.393], [6.959, 9.057, 14.956], [5.547, 6.073, 21.534], [5.775, 6.512, 16.823], [4.619, 3.71, 22.546], [9.176, 1.749, 22.545], [9.202, 8.125, 17.422], [10.588, 7.123, 18.424], [7.3, 5.084, 23.29], [6.381, 10.707, 21.422], [6.405, 1.376, 18.239], [10.256, 7.362, 22.508], [7.702, 8.075, 24.321], [6.427, 6.948, 23.369], [6.108, 9.463, 19.601], [10.37, 10.503, 22.254], [1.994, 3.884, 22.256], [2.471, 8.98, 24.21], [7.139, 2.195, 21.69], [10.651, 4.572, 18.077], [1.116, 7.254, 23.969], [2.213, 7.143, 22.271], [4.328, 1.138, 20.564], [9.058, 5.412, 19.112], [3.142, 5.61, 20.583], [2.382, 5.359, 24.279], [6.775, 3.278, 17.985], [1.755, 8.371, 14.795], [9.468, 9.949, 18.268], [0.484, 2.735, 19.092], [2.519, 4.231, 17.058], [9.209, 5.571, 22.51], [1.644, 5.3, 14.781], [3.649, 4.648, 18.904], [5.417, 6.67, 18.716], [1.546, 6.934, 20.217], [3.513, 5.504, 22.57], [1.002, 3.716, 23.95], [7.631, 5.21, 17.268], [8.872, 8.871, 22.916], [10.386, 1.751, 24.238], [3.008, 7.057, 14.024], [10.481, 5.641, 20.62], [2.355, 3.302, 19.47], [7.869, 10.665, 22.914], [6.429, 7.557, 20.286], [10.406, 5.542, 24.291], [7.628, 7.407, 16.084], [5.886, 8.719, 22.132], [7.889, 7.271, 21.864], [3.679, 8.598, 20.624], [4.432, 7.095, 23.631], [4.797, 10.852, 22.817], [6.548, 5.4, 14.689], [3.756, 10.261, 17.975], [1.207, 5.822, 17.012], [10.022, 6.614, 16.096], [9.452, 3.771, 14.944], [1.178, 10.601, 23.844], [5.124, 4.409, 17.069], [4.059, 5.12, 13.633], [0.577, 4.074, 13.588], [1.275, 0.851, 19.335], [5.68, 10.116, 17.757], [10.503, 1.984, 17.314], [0.53, 10.195, 13.227], [2.488, 6.413, 18.425], [7.52, 3.137, 13.304], [8.354, 8.376, 13.638], [5.367, 2.992, 9.893], [5.814, 4.722, 12.863], [0.635, 4.897, 11.827], [7.504, 10.025, 16.582], [3.522, 0.411, 13.323], [3.747, 4.302, 15.533], [8.322, 9.696, 20.844], [8.444, 5.597, 15.412], [2.97, 10.317, 19.764], [8.198, 2.146, 11.636], [4.993, 2.932, 12.449], [1.865, 2.549, 13.628], [9.208, 0.792, 16.634], [3.927, 6.39, 15.825]]}, "run_times": ["melt and quench of 2 cells with the learned potential PET-MAD, 64 runs (168 atoms): 2,034 to 7,077 s each on 4 vCPUs (AMD EPYC, Intel Xeon).", "r²SCAN relaxation, 127 runs (168 atoms): 129 to 1,223 s each on 16 vCPUs (AMD EPYC, Intel Xeon).", "HSE06 single point, 4 runs (168 atoms): 592 to 696 s each on 16 vCPUs (AMD EPYC, Intel Xeon)."]}